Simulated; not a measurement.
{"formula": "CuInSeS", "space_group": "Cc", "property": "quasiparticle band gap", "method": {"name": "G₀W₀ from HSE06 with the DFT code's correction for the incomplete basis, without phonons or spin–orbit coupling, but for the values that name the coupling", "program": "The DFT code, with the basis correction from", "known_error": "In our tests on 40 compounds of Cu, G₀W₀ from HSE06 with the basis correction and the self-energy's diagonal alone missed 27 measured band gaps by 0.2 eV on average (by 5% in the median) and by 0.9 at worst, and was too wide in 20 and too narrow in 7. It lay from 0.15 eV above to 0.96 eV above the 13 measured optical gaps, which excitons can lower, and differed from them by 14% in the median. Spin–orbit coupling was included in 1 of those tests."}, "notes": ["For the gap with spin–orbit coupling, each band edge is moved as the coupling moves it in r²SCAN."], "structure": {"cell": {"a": 8.006, "b": 8.007, "c": 6.958, "beta": 125.06}, "sites": [["Cu", "4a", 0, 0.1088, 0], ["In", "4a", 0.0193, 0.3709, 0.4992], ["Se", "4a", 0.3713, 0.1419, 0.2489], ["S", "4a", 0.401, 0.3873, 0.7497]], "relaxed_in": "r²SCAN", "starting_structure": "a calculated one from the Open Quantum Materials Database"}, "values": {"band_gap_eV": 1.26, "gap_type": "direct", "valence_top_at": "Γ", "conduction_bottom_at": "Γ", "least_direct_gap_eV": 1.26, "numerical_error_eV": 0.25, "quasiparticle_weight_at_valence_top": 0.74, "quasiparticle_weight_at_conduction_bottom": 0.8, "gap_between_the_same_states_in_HSE06_eV": 1.01, "gap_between_the_same_states_with_bare_exchange_eV": 7.9, "band_gap_with_spin_orbit_eV": 1.26, "least_direct_gap_with_spin_orbit_eV": 1.26}, "measured": ["Measured on InCuSeS (alloy, I-42d): band gap 1.2 eV.", "Measured on CuInSSe (I-42d): band gap 1.25 eV (powder, diffuse reflectance)."], "ground_state": {"method": "r²SCAN", "program": "dft", "energy_above_hull_meV_per_atom": 2, "band_gap_eV": 0.25, "magnetic_order": "none"}, "notes_on_the_results": {"notes": ["On 96 k-points, with the screening and the empty bands cut off at 100 eV, G₀W₀'s gap is an unconverged 0.82 eV between the final edge states. Extrapolating the mesh, from 32 and 96 points, changes that by +0.03 eV. The DFT code's own correction for the incomplete basis, taken from two further runs on that finer mesh, one without it and one with it and with the program's own choice of bands and screening cutoff, changes it by +0.40 eV. The numerical error is about ±0.25 eV, mostly from the basis. The basis's share of that error isn't measured for this crystal, but is taken as 40% of the correction, and at least 0.25 eV.", "The compact d levels of Cu converge very slowly with the basis in GW, so where they form a band edge, the gap rests on the DFT code's correction for that basis, and may be off by a few tenths of an eV.", "Spin–orbit coupling changes r²SCAN's gap by under 0.02 eV.", "With the coupling, r²SCAN's least direct gap is 0.24 eV. Its bands are taken not to be inverted, since the states on the gap's two sides don't exchange their weights on the elements.", "As is usual, this G₀W₀ takes only the self-energy's diagonal, and linearises the quasiparticle equation. The weights Z are from the runs without the basis correction.", "The DFT code gives the quasiparticle levels and their correction for the basis, and our own scripts extrapolate them in k-points and interpolate them onto a denser mesh of k-points."]}, "run_times": {"this_property": ["G₀W₀@HSE06 quasiparticle energies with their ground state (8 atoms, 32 k-points, 469 bands, 100 eV screening cutoff): 50 s on 16 vCPUs (AMD EPYC).", "G₀W₀@HSE06 quasiparticle energies with their ground state (8 atoms, 96 k-points, 469 bands, 100 eV screening cutoff): 76 s on 60 vCPUs (Intel Xeon).", "r²SCAN single point with band energies, 3 runs (8 atoms): from 15 s (75 k-points, bands at 9 k-points) to 23 s (128 k-points, bands at 35 k-points) on 4 vCPUs (AMD EPYC), summing to 55 s.", "G₀W₀@HSE06 quasiparticle energies without the basis correction, with their ground state (8 atoms, 96 k-points, 469 bands, 100 eV screening cutoff): 6.8 min on 4 vCPUs (Intel Xeon).", "G₀W₀@HSE06 quasiparticle energies with the basis correction, with their ground state (8 atoms, 96 k-points, 299 bands, 100 eV screening cutoff): 6.1 min on 4 vCPUs (Intel Xeon).", "r²SCAN+SOC single point with band energies, 2 runs (8 atoms, 75 k-points): 13 s (bands at 9 k-points) and 19 s (with a search for the band edges over many further k-points) on 16 vCPUs (AMD EPYC).", "Together these used 2.6 vCPU-hours."]}}